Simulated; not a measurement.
{"formula": "Cd4O3F", "space_group": "Pmn2_1", "property": "band gap", "method": {"name": "HSE06, without phonons or spin–orbit coupling", "program": "dft", "known_error": "In our tests HSE06 closed several narrow gaps, of up to 0.3 eV, and an optical one of 0.75 eV. A zero can also be false where the real crystal has a lower symmetry."}, "notes": ["The calculation keeps the crystal's symmetry, so it could miss a gap that needs orbitals or charges to order, or atoms to pair."], "structure": {"cell": {"a": 7.358, "b": 6.359, "c": 5.851}, "sites": [["Cd", "2a", 0, 0.1665, 0], ["Cd", "2a", 0, 0.8102, 0.4701], ["Cd", "4b", 0.2341, 0.6569, 0.9718], ["O", "2a", 0, 0.8364, 0.0959], ["O", "4b", 0.2491, 0.3319, 0.0968], ["F", "2a", 0, 0.1654, 0.5921]], "relaxed_in": "r²SCAN", "starting_structure": "a calculated one from the Alexandria database"}, "values": {"band_gap_eV": 0.0}, "ground_state": {"method": "r²SCAN", "program": "dft", "energy_above_hull_meV_per_atom": 122, "band_gap_eV": 0.0, "magnetic_order": "none"}, "run_times": {"this_property": ["HSE06 single point with band energies (16 atoms, 64 k-points, bands at 2 k-points): 54 s on 16 vCPUs (Intel Xeon)."]}}